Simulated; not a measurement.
{"formula": "BaSe3", "space_group": "P-42_1m", "property": "point defect", "of": {"defect": "P on Se's site", "site": ["Se", "2c", 0, 0.5, 0.1713]}, "method": {"name": "DD-RSH-CAM supercell at one k-point, with the atoms held where r²SCAN+rVV10 left them after a search in PBEsol, and corrected for its size", "program": "VASP 6.6.1, with our DFT code for the band gap and the permittivities, and pydefect 0.10.1 for the correction", "known_error": "Four deep acceptors' levels were 0.4 to 1.2 eV deeper than measured."}, "notes": ["Charges from +1 to −1 were calculated, in a supercell of 48 atoms whose images lie 10.3 Å apart. There, at one mean-value k-point, away from Γ, VASP relaxed eleven defect structures with PBEsol, and then, with r²SCAN+rVV10, the best at each charge that the defect held. A relaxation stops, often at its first step in the second functional, once it is predicted to gain under 4 meV more in the first or 8 meV in the second, and that gain is counted. One that runs out of steps may have up to 50 meV left. The size correction (after Kumagai and Oba) uses a static permittivity of 12.3 to 13.9 by axis. Of two sites it is on the one that is lowest at a charge of −1, by 1.32 eV in PBEsol. Its other charges were started only there, and on another site its levels may differ.", "VASP then ran DD-RSH-CAM on four of the defect's structures and on the perfect cell, with the atoms held. Those are the states that were stable in r²SCAN or might become so, and the hybrid hasn't tested any other charge. The valence-band top is the perfect cell's highest level, moved by r²SCAN's step from its k-point to the true top, and the gap of 2.1 eV is DD-RSH-CAM's by our DFT code. DD-RSH-CAM's share of exact exchange falls from 100% at short range to 14% at long range, which is the inverse of the crystal's electronic permittivity, and is half way between at 0.4 Å.", "Only the nearest neighbours are listed, so longer bonds may be left out.", "The remaining notes are on the crystal's structure and ground state.", "The gap in r²SCAN+rVV10 is typically 20 to 30% too narrow, by our tests."], "caution": "Some of these results are doubtful; see the notes after them.", "structure": {"cell": {"a": 7.297, "c": 4.233}, "sites": [["Ba", "2a", 0, 0, 0], ["Se", "2c", 0, 0.5, 0.1713], ["Se", "4e", 0.1917, 0.6917, 0.4848]], "relaxed_in": "r²SCAN+rVV10", "starting_structure": "a measured one from the Crystallography Open Database"}, "values": {"host_band_gap_eV": 2.15, "stable_charges": [1, 0, -1], "transition_levels": [{"charges": "+1/0", "above_valence_band_eV": 0.32, "below_conduction_band_eV": 1.83}, {"charges": "0/-1", "above_valence_band_eV": 1.13, "below_conduction_band_eV": 1.02}]}, "ground_state": {"method": "r²SCAN+rVV10", "program": "our DFT code", "energy_above_hull_meV_per_atom": 0, "magnetic_order": "none"}, "notes_on_the_results": {"notes": ["As the Fermi level rises through the gap, the defect's charge goes from +1 to 0, then −1. (+1/0) lies 0.32 eV above the valence-band top and 1.83 eV below the conduction-band bottom. (0/−1) lies 1.13 eV above the valence-band top and 1.02 eV below the conduction-band bottom.", "Counting from the valence-band top, the study from r²SCAN+rVV10's energies, in HSE06's gap of 1.9 eV, has (+1/0) at 0.23 eV; (0/−1) at 0.92 eV. That puts (+1/0) 1.68 eV and (0/−1) 1.00 eV below HSE06's conduction-band bottom.", "At a charge of −1, it has 3 Se at 2.27 to 2.37 Å, where Se had 2 Se at 2.38 Å, and lies 0.6 Å off the site. At a charge of 0, with one unpaired electron and 59% of the atoms' spin on one Se and one P, it has 3 Se at 2.23 to 2.35 Å, where Se had 2 Se at 2.38 Å, and lies 0.9 Å off the site. At a charge of +1, it has 2 Se at 2.18 Å, where Se had 2 Se at 2.38 Å.", "At a charge of −1, DD-RSH-CAM leaves a force of 0.9 eV/Å, net of any in the perfect cell, on an atom, so that state might gain up to some tenths of an eV by relaxing.", "The remaining notes are on the crystal's structure and ground state.", "Learned potentials relaxed some other structures of this formula and put them higher, and DFT didn't calculate them, so one may still be lower."]}, "run_times": {"this_property": ["Our DFT code, r²SCAN DFPT permittivity and Born charges with their ground state (8 atoms, 90 k-points, further k-points of its own for the field's response): 27 s on 16 vCPUs (AMD EPYC).", "Our DFT code, RPA@r²SCAN dielectric matrix at one q-point with its ground state (8 atoms, 2 k-points, 940 empty bands, 150 eV screening cutoff): 14 s on 16 vCPUs (AMD EPYC).", "Our DFT code, DD-RSH-CAM single point (8 atoms, 64 k-points): 48 s on 16 vCPUs (AMD EPYC).", "Our DFT code, DD-RSH-CAM's screened stand-in single point with band energies (8 atoms, 64 k-points, bands at 1 k-point): 67 s on 16 vCPUs (AMD EPYC).", "Our DFT code, r²SCAN single point, 2 runs (8 atoms): 6 s (48 k-points) and 14 s (160 k-points) on 4 vCPUs (Intel Xeon 6975P-C).", "Our DFT code, r²SCAN single point with band energies, 5 runs (8 atoms): from 6 s (48 k-points, bands at 6 k-points) to 34 s (48 k-points, bands at 47 k-points) on 4 vCPUs, summing to 68 s.", "Our DFT code, HSE06 single point with band energies (8 atoms, 64 k-points, bands at 1 k-point): 53 s on 16 vCPUs (AMD EPYC).", "Our DFT code, r²SCAN DFPT Γ-point phonons, permittivity and Born charges with their ground state (8 atoms, 90 k-points, further k-points of its own for the field's response): 52 s on 16 vCPUs (AMD EPYC).", "pydefect, finite-size charge corrections, 26 runs: 2 to 3 s each on 4 vCPUs, summing to 59 s.", "Its runs, timed or not, include those on the perfect crystal, and the semilocal search for the defect's structures."]}}